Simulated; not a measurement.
{"formula": "Li2RaMg(PO4)2", "space_group": "P-3", "property": "refractive index and optical absorption", "method": {"name": "r²SCAN by independent particles, moved to HSE06's gap, without excitons, local fields, phonons or spin–orbit coupling", "program": "dft", "known_error": "In our tests on 54 crystals with direct gaps over 1.2 eV, it missed the refractive index measured below the gap by 3% on average, while Abbe numbers were about a quarter too high, and absorption near the edge was often only half the measured."}, "notes": ["The onsets share the error of HSE06's gap. In our tests on 19 crystals other than halides to which it gave over 6 eV, HSE06 missed the measured gap, mostly an edge of absorption, by 0.65 eV on average, and was usually too narrow.", "The remaining notes are on the crystal's structure and ground state.", "Nearly all the compounds of Ra from which the hull is built are copies of like elements' compounds, so a missing competing phase is likelier than usual.", "The gap in r²SCAN is typically 20 to 30% too narrow, by our tests."], "caution": "The crystal's structure or ground state is in some doubt; see the notes after the results.", "values": {"refractive_index_at_long_wavelengths": 1.64, "electronic_permittivity": 2.68, "refractive_index_at_589_nm": 1.65, "refractive_index_at_589_nm_by_polarisation": {"across c": 1.64, "along c": 1.66}, "birefringence_at_long_wavelengths": 0.013, "birefringence_at_589_nm": 0.014, "abbe_number": 80, "onset_of_direct_absorption_at_1_per_μm_eV": 8.21, "onset_above_band_gap_eV": 1.06, "onset_of_direct_absorption_at_10_per_μm_eV": 8.6, "direct_absorption_at_589_nm_per_μm": 0, "efficiency_of_an_ideal_solar_cell_0.5_μm_thick_by_direct_absorption_percent": 0.0}, "structure": {"cell": {"a": 4.985, "c": 7.852}, "sites": [["Li", "2d", "1/3", "2/3", 0.3754], ["Ra", "1a", 0, 0, 0], ["Mg", "1b", 0, 0, 0.5], ["P", "2d", "1/3", "2/3", 0.7267], ["O", "2d", "1/3", "2/3", 0.9202], ["O", "6g", 0.0586, 0.361, 0.6578]], "relaxed_in": "r²SCAN", "starting_structure": "a guess, made by putting other elements into another crystal's structure, with its cell estimated from like compounds, by learned potentials and a fit to DFT's volumes"}, "ground_state": {"method": "r²SCAN", "program": "dft", "energy_above_hull_meV_per_atom": 0, "magnetic_order": "none"}, "notes_on_the_results": {"notes": ["Every transition is moved up by 1.06 eV, which makes the least direct gap 7.27 eV, as in HSE06. The band gap in HSE06 is 7.15 eV, and without phonons nothing is absorbed between the two.", "The transition across r²SCAN's least direct gap, at Γ, is weak: its Kane energy 2|p|²/m is 0.14 eV, as a mean over polarisations (0.21 across c and 0.00 along c). That is summed over the 2 transitions within about 0.03 eV of the lowest. The first transition at that point whose mean Kane energy is 1 eV or more lies 0.90 eV higher.", "Direct absorption that is under 1 per μm, but can still matter in a thick piece, begins at the least direct gap of 7.27 eV.", "Some polarisation reaches 1 per μm at 8.17 eV, and at 8.40 eV all of them do, a spread of 0.23 eV. By axis, it is first reached at 8.40 eV across c and 8.17 eV along c.", "Up to 14 eV, the mean ε₂, smoothed by 0.1 eV, has peaks of 2.8 at 10.5 eV and 3.7 at 11.4 eV.", "Spin–orbit coupling, which is left out, narrows the band gap by 0.06 eV, but hardly changes the least direct one.", "The remaining notes are on the crystal's structure and ground state.", "The crystal's relaxation moved far from the starting structure."]}, "run_times": {"this_property": ["HSE06 single point with band energies (14 atoms, 36 k-points, bands at 2 k-points): 13 s on 16 vCPUs (Intel Xeon).", "r²SCAN single point with independent-particle optics, 2 runs (14 atoms, 150 k-points): 15 s (1 k-point for the optics, 33 empty bands) and 14 min (47 empty bands, k·p interpolation between the k-points) on 4 vCPUs (Intel Xeon).", "Together these used 59 vCPU-minutes."]}}